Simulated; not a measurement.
{"formula": "DyMnGe", "space_group": "Pnma", "property": "magnetic moments under pressure", "method": {"name": "r²SCAN, from cells of slightly less and more volume with the shape and atoms relaxed, at 0 K", "program": "our DFT code", "known_error": "In our tests of r²SCAN on three strongly magnetic metals, the net moment's fall with pressure was within 12% of the measured one in two of them, but three times too small in YFe₂, and in 29 crystals whose d ln m/d ln V was 1 or more, another meta-GGA found no magnetic order in half, and typically differed by a factor of two in the rest; none of those tests used our PAW files with 4f in the core."}, "notes": ["r²SCAN can give V, Cr or Mn moments that are too large, or that the real metal lacks, and may then make it far too soft. In one test, on ten metals in which a third or more of the atoms were of those elements and had at least 1 μB, three bulk moduli were 24 to 43% below the measured ones, and the rest within 18%.", "The remaining notes are on the crystal's structure and ground state.", "Dy is calculated as trivalent, with its 4f electrons held in the core, so their moment and levels are left out. Its PAW file is pslibrary's, regenerated with an added f projector that was set by agreement with VASP.", "A non-collinear magnetic order, of which none was calculated, may be lower.", "r²SCAN can give a metal moments that are too large, or that the real one lacks, and can choose the wrong order.", "r²SCAN's large moments on Mn made several metals' volumes over 5% too large in our tests."], "values": {"log_moment_slope_with_log_volume": 0.58, "hydrostatic_bulk_modulus_GPa": 82.2}, "structure": {"cell": {"a": 7.032, "b": 4.143, "c": 8.13}, "sites": [["Dy", "4c", 0.0222, 0.25, 0.1817], ["Mn", "4c", 0.1428, 0.25, 0.5614], ["Ge", "4c", 0.2737, 0.25, 0.8818]], "relaxed_in": "r²SCAN", "starting_structure": "a measured one from the Crystallography Open Database"}, "ground_state": {"method": "r²SCAN", "program": "our DFT code", "energy_above_hull_meV_per_atom": 0, "magnetic_order_without_4f_moments": "antiferromagnetic"}, "notes_on_the_results": {"notes": ["With 2% less and more volume (steps of 0.02 in ln V), and the shape and atoms relaxed, in the same magnetic order, the pressure changes by +1.71 and −1.58 GPa, which is a bulk modulus of 82.2 GPa. Each 1% of volume changes a by 0.30%, b by 0.24% and c by 0.46%.", "The integral of the spin density's size, which is 1.48 μB per atom, changes by −1.19% when squeezed and by +1.15% when stretched, so d ln m/d ln V is 0.58."]}, "run_times": {"this_property": ["Our DFT code, r²SCAN relaxation in a fixed cell, 6 runs (12 atoms, 360 k-points, spin-polarised): from 47 s (1 step) to 3.5 min (4 steps) on 16 vCPUs, summing to 10 min."]}}